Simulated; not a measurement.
{"formula": "K3BP2", "space_group": "C2/c", "property": "large polarons", "method": {"name": "r²SCAN+rVV10, by Fröhlich's model and Feynman's solution of it, from the band masses, the Born charges and the vibrations at Γ, with the response to a field in r²SCAN", "program": "dft", "known_error": "In our tests on six simple semiconductors and halides, the electrons' coupling lay within 20% of the value that follows from measurements in five (listed by Devreese, arXiv:cond-mat/0004497) and was half of it in CuCl (whose measured phonon we took from memory), and holes, edges of d or f bands and compounds of Pb, Bi or Po weren't tested."}, "notes": ["Masses are in electron masses, at the polar phonons' energy from each band edge, and α is the Fröhlich coupling. The model leaves out short-range forces, which can trap a carrier whatever its α.", "Here k is in the reciprocal vectors of the cell that is given.", "The remaining notes are on the crystal's structure and ground state.", "The gap in r²SCAN+rVV10 is typically 20 to 30% too narrow, by our tests."], "caution": "Some of these results are doubtful; see the notes after them.", "values": {"electron_frohlich_coupling": 2.72, "electron_polaron_binding_meV": 70, "electron_polaron_mass_m_e": 1.3, "hole_frohlich_coupling": 3.57, "hole_polaron_binding_meV": 93, "hole_polaron_mass_m_e": 3.0, "mean_longitudinal_polar_phonon_meV": 25}, "structure": {"cell": {"a": 9.245, "b": 8.787, "c": 8.996, "beta": 111.52}, "sites": [["K", "4e", 0, 0.152, 0.25], ["K", "8f", 0.2049, 0.4492, 0.9829], ["B", "4e", 0, 0.7826, 0.25], ["P", "8f", 0.1279, 0.2217, 0.6443]], "relaxed_in": "r²SCAN+rVV10", "starting_structure": "a measured one from the Crystallography Open Database"}, "ground_state": {"method": "r²SCAN+rVV10", "program": "dft", "energy_above_hull_meV_per_atom": 0, "magnetic_order": "none"}, "notes_on_the_results": {"notes": ["ε∞ is 4.05 and ε₀ is 8.09, and 1/ε∞ − 1/ε₀, as a mean over directions, is 0.125. The longitudinal polar modes that screen most lie between 14 and 25 meV.", "Electrons, at a point near k = (0.58, 0, −0.45): the conductivity mass is 0.67, and α uses ⟨√m⟩² = 0.77. Summed over the polar modes, α is 2.72, and with a mean phonon of 25 meV the length √(ħ/2mω) is 14.2 Å. The polaron is bound by 69.7 meV, and its mass is 1.3. With the band's anisotropy, the coupling is taken to add to the polaron's mass as α = 3.04 would in a round band. By direction and band, the masses run from about 0.35 to 1.8 or more, so one mass stands for them only roughly. Another valley at Γ, 0.15 eV further from the gap, is left out.", "Holes, at the zone-boundary point k = (0, 1, 0): the conductivity mass is 1.3, and α uses ⟨√m⟩² = 1.4. Summed over the polar modes, α is 3.57, and with a mean phonon of 25 meV the length √(ħ/2mω) is 10.6 Å. The polaron is bound by 93.1 meV, and its mass is 3.0. By direction and band, the masses run from about 0.74 to 2.6 or more, so one mass stands for them only roughly."]}, "run_times": {"this_property": ["r²SCAN+rVV10 finite-difference Γ-point phonons with their ground state (12 atoms, 45 k-points): 36 s on 16 vCPUs (AMD EPYC).", "r²SCAN DFPT permittivity and Born charges with their ground state (12 atoms, 45 k-points, further k-points of its own for the field's response): 20 s on 16 vCPUs (AMD EPYC).", "r²SCAN+rVV10 single point with band energies, 2 runs (12 atoms, 32 k-points): 8 s (bands at 105 k-points) and 12 s (bands at 196 k-points) on 16 vCPUs (Intel Xeon).", "r²SCAN+rVV10 single point with band energies, 3 runs (12 atoms, 32 k-points, bands at 5 k-points): 13 to 17 s each on 4 vCPUs (Intel Xeon), summing to 46 s.", "Together these used 23 vCPU-minutes."]}}